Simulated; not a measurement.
{"material": "amorphous Ca₀.₉Si₀.₁O₁.₁ on GaN", "family": "amorphous insulators on GaN and silicon carbide", "design": {"channel": "GaN", "host": "Ca", "guest": "Si", "share": 0.1, "nitrogen": 0}, "what": "one periodic stack of amorphous Ca₀.₉Si₀.₁O₁.₁ and GaN(0001), with two interfaces", "formula": "Ca50Ga120H18N120O71Si6", "method": "Quenched from the melt with the learned potential PET-MAD, and partly relaxed in r²SCAN with the channel's inner planes held. The barriers use this stack's line-up, HSE06 edges for the channel, and dielectric-dependent PBE0 edges for the vibrating glass. The channel is two mirrored halves, whose backs are capped with hydrogen and face each other across a gap.", "check_against_measurements": {"summary": "Barriers for holes were compared with 18 photoemission values from three groups, mostly of simple oxides on GaN. A change of insulator within one group's values was 0.63 eV off, against 1.03 eV for predicting no change, but among the metal oxides alone it was hardly better than predicting no change. Barriers for electrons failed the same check (1.6 eV off, no better than no change), and oxynitrides, the interface's own dipole and the other properties are unchecked.", "properties": {"barrier for holes": {"bar": "missed, with an error in a change of 0.63 eV, where 0.5 was allowed and predicting no change gives 1.03", "least_change_taken_as_resolved": "0.65 eV"}}, "failed": {"barrier for electrons": "an error in a change of 1.63 eV, against a bar of 0.50 and 1.60 for predicting no change"}}, "known_limit": "Against 12 measured cases on GaN and SiC, ten of this method's conduction edges were within about 0.8 eV, as often high as low. MgO's was about 3 eV too low, and that of an oxide of Al and Ti 1.5 eV too high. So a change in the barrier for electrons between insulators was no better than predicting none.", "caveats": ["By our own rule, a cell is partly crystallised if its cations' strongest Bragg peak is over half a perfect crystal's. Glassy ones have 0.15 to 0.4 of it, and some lie between.", "The hybrid's gaps of these glasses can miss those of real films by about 2 eV either way. Silica's is 9.9 eV against a measured 8.9 (Afanas'ev and Stesmans, 2000), and MgO's barriers on GaN are 2.3 eV for holes and 0.1 for electrons, against a measured 1.2 and 2.8 (Supardan and colleagues, 2019)."], "quench_ps": 13.8, "partly_crystallised": false, "strongest_bragg_peak_of_the_cations": 0.248, "barriers_ev": {"electrons": 0.954, "holes": 1.162}, "r2scan_gap_at_one_k_point_ev": 2.128, "largest_force_left_ev_angstrom": 0.02, "structure_from_learned_potential": {"lattice_angstrom": [[9.567, 5.524, 0.0], [-9.567, 5.524, 0.0], [0.0, 0.0, 52.734]], "sites_fractional": [["Ga", 0.0019, 0.5049, 0.531], ["Ga", 0.1689, 0.8358, 0.5291], ["Ga", 0.0004, 0.0019, 0.5337], ["Ga", 0.1647, 0.3359, 0.5327], ["Ga", 0.3365, 0.6661, 0.5342], ["Ga", 0.3332, 0.1679, 0.532], ["Ga", 0.5015, 0.5001, 0.5339], ["Ga", 0.6676, 0.8336, 0.5344], ["Ga", 0.504, 0.0021, 0.5317], ["Ga", 0.6675, 0.3356, 0.5312], ["Ga", 0.8348, 0.6691, 0.5301], ["Ga", 0.8323, 0.1689, 0.5339], ["N", 0.1708, 0.6677, 0.5198], ["N", 0.3359, 0.0019, 0.5195], ["N", 0.1652, 0.1685, 0.5204], ["N", 0.3347, 0.5004, 0.5207], ["N", 0.5013, 0.8323, 0.5206], ["N", 0.4994, 0.3347, 0.5197], ["N", 0.667, 0.6676, 0.5206], ["N", 0.8332, 0.0018, 0.5211], ["N", 0.6689, 0.1687, 0.5195], ["N", 0.8363, 0.5035, 0.5191], ["N", 0.0012, 0.8372, 0.5193], ["N", 0.9981, 0.3361, 0.5205], ["Ga", 0.1679, 0.6662, 0.4827], ["Ga", 0.3346, 0.0011, 0.4826], ["Ga", 0.1662, 0.1667, 0.4833], ["Ga", 0.3338, 0.5001, 0.4836], ["Ga", 0.5002, 0.8327, 0.4835], ["Ga", 0.4998, 0.3339, 0.483], ["Ga", 0.6657, 0.6668, 0.4833], ["Ga", 0.833, 0.0001, 0.4839], ["Ga", 0.6675, 0.1668, 0.4829], ["Ga", 0.8337, 0.5002, 0.4823], ["Ga", 0.9999, 0.8346, 0.4824], ["Ga", 0.9994, 0.333, 0.4832], ["N", 0.0, 0.5, 0.4707], ["N", 0.1667, 0.8333, 0.4707], ["N", 0.0, 0.0, 0.4707], ["N", 0.1667, 0.3333, 0.4707], ["N", 0.3333, 0.6667, 0.4707], ["N", 0.3333, 0.1667, 0.4707], ["N", 0.5, 0.5, 0.4707], ["N", 0.6667, 0.8333, 0.4707], ["N", 0.5, 0.0, 0.4707], ["N", 0.6667, 0.3333, 0.4707], ["N", 0.8333, 0.6667, 0.4707], ["N", 0.8333, 0.1667, 0.4707], ["Ga", 0.0, 0.5, 0.4336], ["Ga", 0.1667, 0.8333, 0.4336], ["Ga", 0.0, 0.0, 0.4336], ["Ga", 0.1667, 0.3333, 0.4336], ["Ga", 0.3333, 0.6667, 0.4336], ["Ga", 0.3333, 0.1667, 0.4336], ["Ga", 0.5, 0.5, 0.4336], ["Ga", 0.6667, 0.8333, 0.4336], ["Ga", 0.5, 0.0, 0.4336], ["Ga", 0.6667, 0.3333, 0.4336], ["Ga", 0.8333, 0.6667, 0.4336], ["Ga", 0.8333, 0.1667, 0.4336], ["N", 0.1667, 0.6667, 0.4214], ["N", 0.3333, 1.0, 0.4214], ["N", 0.1667, 0.1667, 0.4214], ["N", 0.3333, 0.5, 0.4214], ["N", 0.5, 0.8333, 0.4214], ["N", 0.5, 0.3333, 0.4214], ["N", 0.6667, 0.6667, 0.4214], ["N", 0.8333, 1.0, 0.4214], ["N", 0.6667, 0.1667, 0.4214], ["N", 0.8333, 0.5, 0.4214], ["N", 0.0, 0.8333, 0.4214], ["N", 1.0, 0.3333, 0.4214], ["Ga", 0.1667, 0.6667, 0.3843], ["Ga", 0.3333, 1.0, 0.3843], ["Ga", 0.1667, 0.1667, 0.3843], ["Ga", 0.3333, 0.5, 0.3843], ["Ga", 0.5, 0.8333, 0.3843], ["Ga", 0.5, 0.3333, 0.3843], ["Ga", 0.6667, 0.6667, 0.3843], ["Ga", 0.8333, 1.0, 0.3843], ["Ga", 0.6667, 0.1667, 0.3843], ["Ga", 0.8333, 0.5, 0.3843], ["Ga", 0.0, 0.8333, 0.3843], ["Ga", 1.0, 0.3333, 0.3843], ["N", 0.0, 0.5, 0.3722], ["N", 0.1667, 0.8333, 0.3722], ["N", 0.0, 0.0, 0.3722], ["N", 0.1667, 0.3333, 0.3722], ["N", 0.3333, 0.6667, 0.3722], ["N", 0.3333, 0.1667, 0.3722], ["N", 0.5, 0.5, 0.3722], ["N", 0.6667, 0.8333, 0.3722], ["N", 0.5, 0.0, 0.3722], ["N", 0.6667, 0.3333, 0.3722], ["N", 0.8333, 0.6667, 0.3722], ["N", 0.8333, 0.1667, 0.3722], ["Ga", 0.0, 0.5, 0.3351], ["Ga", 0.1667, 0.8333, 0.3351], ["Ga", 0.0, 0.0, 0.3351], ["Ga", 0.1667, 0.3333, 0.3351], ["Ga", 0.3333, 0.6667, 0.3351], ["Ga", 0.3333, 0.1667, 0.3351], ["Ga", 0.5, 0.5, 0.3351], ["Ga", 0.6667, 0.8333, 0.3351], ["Ga", 0.5, 0.0, 0.3351], ["Ga", 0.6667, 0.3333, 0.3351], ["Ga", 0.8333, 0.6667, 0.3351], ["Ga", 0.8333, 0.1667, 0.3351], ["N", 0.1667, 0.6667, 0.3229], ["N", 0.3333, 1.0, 0.3229], ["N", 0.1667, 0.1667, 0.3229], ["N", 0.3333, 0.5, 0.3229], ["N", 0.5, 0.8333, 0.3229], ["N", 0.5, 0.3333, 0.3229], ["N", 0.6667, 0.6667, 0.3229], ["N", 0.8333, 1.0, 0.3229], ["N", 0.6667, 0.1667, 0.3229], ["N", 0.8333, 0.5, 0.3229], ["N", 0.0, 0.8333, 0.3229], ["N", 1.0, 0.3333, 0.3229], ["H", 0.3333, 1.0, 0.3036], ["H", 0.1667, 0.1667, 0.3036], ["H", 0.3333, 0.5, 0.3036], ["H", 0.5, 0.8333, 0.3036], ["H", 0.6667, 0.6667, 0.3036], ["H", 0.6667, 0.1667, 0.3036], ["H", 0.8333, 0.5, 0.3036], ["H", 0.0, 0.8333, 0.3036], ["H", 1.0, 0.3333, 0.3036], ["Ga", 0.0048, 0.5096, 0.9984], ["Ga", 0.1764, 0.8373, 0.9986], ["Ga", 0.9878, 0.9837, 0.9996], ["Ga", 0.1666, 0.3336, 0.9991], ["Ga", 0.3373, 0.6654, 0.998], ["Ga", 0.3353, 0.1709, 0.9977], ["Ga", 0.505, 0.5025, 0.9981], ["Ga", 0.6653, 0.8328, 0.0111], ["Ga", 0.5055, 0.0017, 0.9977], ["Ga", 0.6689, 0.3296, 0.9982], ["Ga", 0.8336, 0.6643, 0.009], ["Ga", 0.835, 0.1673, 0.9982], ["N", 0.1736, 0.6707, 0.0119], ["N", 0.3401, 0.0054, 0.0111], ["N", 0.1592, 0.1581, 0.0105], ["N", 0.3369, 0.4986, 0.0117], ["N", 0.4986, 0.8338, 0.0129], ["N", 0.5034, 0.3352, 0.0112], ["N", 0.6677, 0.6662, 0.0146], ["N", 0.8338, 0.001, 0.0134], ["N", 0.6696, 0.1649, 0.0119], ["N", 0.833, 0.4971, 0.0128], ["N", 0.0045, 0.8294, 0.0131], ["N", 0.9993, 0.337, 0.011], ["Ga", 0.1674, 0.6671, 0.0485], ["Ga", 0.3348, 0.0017, 0.0482], ["Ga", 0.167, 0.1665, 0.0481], ["Ga", 0.3336, 0.4999, 0.0484], ["Ga", 0.4949, 0.8336, 0.0501], ["Ga", 0.5003, 0.333, 0.0482], ["Ga", 0.6645, 0.6633, 0.0518], ["Ga", 0.8373, 0.0046, 0.0505], ["Ga", 0.6668, 0.1659, 0.0485], ["Ga", 0.8334, 0.4958, 0.05], ["Ga", 0.0039, 0.8357, 0.0502], ["Ga", 0.0003, 0.3342, 0.0482], ["N", 0.0, 0.5, 0.0614], ["N", 0.1667, 0.8333, 0.0614], ["N", 0.0, 0.0, 0.0614], ["N", 0.1667, 0.3333, 0.0614], ["N", 0.3333, 0.6667, 0.0614], ["N", 0.3333, 0.1667, 0.0614], ["N", 0.5, 0.5, 0.0614], ["N", 0.6667, 0.8333, 0.0614], ["N", 0.5, 0.0, 0.0614], ["N", 0.6667, 0.3333, 0.0614], ["N", 0.8333, 0.6667, 0.0614], ["N", 0.8333, 0.1667, 0.0614], ["Ga", 0.0, 0.5, 0.0985], ["Ga", 0.1667, 0.8333, 0.0985], ["Ga", 0.0, 0.0, 0.0985], ["Ga", 0.1667, 0.3333, 0.0985], ["Ga", 0.3333, 0.6667, 0.0985], ["Ga", 0.3333, 0.1667, 0.0985], ["Ga", 0.5, 0.5, 0.0985], ["Ga", 0.6667, 0.8333, 0.0985], ["Ga", 0.5, 0.0, 0.0985], ["Ga", 0.6667, 0.3333, 0.0985], ["Ga", 0.8333, 0.6667, 0.0985], ["Ga", 0.8333, 0.1667, 0.0985], ["N", 0.1667, 0.6667, 0.1106], ["N", 0.3333, 1.0, 0.1106], ["N", 0.1667, 0.1667, 0.1106], ["N", 0.3333, 0.5, 0.1106], ["N", 0.5, 0.8333, 0.1106], ["N", 0.5, 0.3333, 0.1106], ["N", 0.6667, 0.6667, 0.1106], ["N", 0.8333, 1.0, 0.1106], ["N", 0.6667, 0.1667, 0.1106], ["N", 0.8333, 0.5, 0.1106], ["N", 0.0, 0.8333, 0.1106], ["N", 1.0, 0.3333, 0.1106], ["Ga", 0.1667, 0.6667, 0.1477], ["Ga", 0.3333, 1.0, 0.1477], ["Ga", 0.1667, 0.1667, 0.1477], ["Ga", 0.3333, 0.5, 0.1477], ["Ga", 0.5, 0.8333, 0.1477], ["Ga", 0.5, 0.3333, 0.1477], ["Ga", 0.6667, 0.6667, 0.1477], ["Ga", 0.8333, 1.0, 0.1477], ["Ga", 0.6667, 0.1667, 0.1477], ["Ga", 0.8333, 0.5, 0.1477], ["Ga", 0.0, 0.8333, 0.1477], ["Ga", 1.0, 0.3333, 0.1477], ["N", 0.0, 0.5, 0.1599], ["N", 0.1667, 0.8333, 0.1599], ["N", 0.0, 0.0, 0.1599], ["N", 0.1667, 0.3333, 0.1599], ["N", 0.3333, 0.6667, 0.1599], ["N", 0.3333, 0.1667, 0.1599], ["N", 0.5, 0.5, 0.1599], ["N", 0.6667, 0.8333, 0.1599], ["N", 0.5, 0.0, 0.1599], ["N", 0.6667, 0.3333, 0.1599], ["N", 0.8333, 0.6667, 0.1599], ["N", 0.8333, 0.1667, 0.1599], ["Ga", 0.0, 0.5, 0.197], ["Ga", 0.1667, 0.8333, 0.197], ["Ga", 0.0, 0.0, 0.197], ["Ga", 0.1667, 0.3333, 0.197], ["Ga", 0.3333, 0.6667, 0.197], ["Ga", 0.3333, 0.1667, 0.197], ["Ga", 0.5, 0.5, 0.197], ["Ga", 0.6667, 0.8333, 0.197], ["Ga", 0.5, 0.0, 0.197], ["Ga", 0.6667, 0.3333, 0.197], ["Ga", 0.8333, 0.6667, 0.197], ["Ga", 0.8333, 0.1667, 0.197], ["N", 0.1667, 0.6667, 0.2091], ["N", 0.3333, 1.0, 0.2091], ["N", 0.1667, 0.1667, 0.2091], ["N", 0.3333, 0.5, 0.2091], ["N", 0.5, 0.8333, 0.2091], ["N", 0.5, 0.3333, 0.2091], ["N", 0.6667, 0.6667, 0.2091], ["N", 0.8333, 1.0, 0.2091], ["N", 0.6667, 0.1667, 0.2091], ["N", 0.8333, 0.5, 0.2091], ["N", 0.0, 0.8333, 0.2091], ["N", 1.0, 0.3333, 0.2091], ["H", 0.3333, 1.0, 0.2285], ["H", 0.1667, 0.1667, 0.2285], ["H", 0.3333, 0.5, 0.2285], ["H", 0.5, 0.8333, 0.2285], ["H", 0.6667, 0.6667, 0.2285], ["H", 0.6667, 0.1667, 0.2285], ["H", 0.8333, 0.5, 0.2285], ["H", 0.0, 0.8333, 0.2285], ["H", 1.0, 0.3333, 0.2285], ["O", 0.1256, 0.1587, 0.9088], ["Ca", 0.9362, 0.4875, 0.8375], ["Ca", 0.0039, 0.9962, 0.651], ["Ca", 0.6572, 0.3181, 0.6541], ["Ca", 0.6888, 0.8621, 0.7756], ["O", 0.8201, 0.5322, 0.6708], ["Si", 0.6117, 0.5582, 0.7368], ["O", 0.7041, 0.4821, 0.7288], ["O", 0.3028, 0.6303, 0.7242], ["Si", 0.1436, 0.1463, 0.7007], ["O", 0.007, 0.4133, 0.6883], ["O", 0.8034, 0.8519, 0.6708], ["O", 0.8631, 0.6749, 0.5662], ["Ca", 0.3449, 0.8448, 0.5883], ["Ca", 0.0009, 0.6084, 0.6455], ["O", 0.9519, 0.3243, 0.7502], ["Ca", 0.8388, 0.3509, 0.5906], ["O", 0.7255, 0.8803, 0.9158], ["Ca", 0.6683, 0.6724, 0.8989], ["Ca", 0.1744, 0.997, 0.5928], ["O", 0.1883, 0.2465, 0.7769], ["Ca", 0.0999, 0.3313, 0.8073], ["O", 0.0003, 0.9934, 0.5686], ["Ca", 0.2281, 0.5905, 0.686], ["O", 0.3322, 0.6627, 0.5691], ["O", 0.5272, 0.9045, 0.6854], ["O", 0.8604, 0.2431, 0.9067], ["Ca", 0.2011, 0.6896, 0.9403], ["O", 0.7922, 0.5718, 0.9175], ["O", 0.0677, 0.9766, 0.6959], ["Ca", 0.2652, 0.7437, 0.7566], ["Ca", 0.7252, 0.3178, 0.8853], ["Ca", 0.963, 0.2751, 0.6538], ["O", 0.5196, 0.9951, 0.9632], ["O", 0.5565, 0.5498, 0.9655], ["Ca", 0.001, 0.1605, 0.5915], ["O", 0.6797, 0.3515, 0.565], ["O", 0.3473, 0.0059, 0.6144], ["O", 0.0767, 0.4044, 0.8437], ["Ca", 0.1122, 0.1259, 0.9499], ["Ca", 0.8348, 0.8307, 0.5939], ["O", 0.1748, 0.8574, 0.9643], ["Ca", 0.9008, 0.0594, 0.8974], ["O", 0.3632, 0.6801, 0.9644], ["O", 0.9377, 0.5321, 0.8804], ["O", 0.9266, 0.9172, 0.9669], ["Ca", 0.7076, 0.8958, 0.9549], ["Ca", 0.378, 0.9134, 0.6477], ["Ca", 0.361, 0.0306, 0.9433], ["O", 0.4798, 0.109, 0.6767], ["O", 0.6223, 0.6569, 0.7131], ["O", 0.0134, 0.7206, 0.6067], ["O", 0.1569, 0.1457, 0.6189], ["Ca", 0.533, 0.7965, 0.7224], ["O", 0.3345, 0.1879, 0.963], ["O", 0.8381, 0.1374, 0.9639], ["Si", 0.0017, 0.4639, 0.7676], ["Ca", 0.3496, 0.1968, 0.7607], ["Ca", 0.9951, 0.3599, 0.9446], ["O", 0.4965, 0.8465, 0.7629], ["O", 0.9948, 0.4226, 0.624], ["Ca", 0.6722, 0.907, 0.6491], ["O", 0.9002, 0.4237, 0.7931], ["O", 0.6486, 0.1499, 0.7146], ["O", 0.7834, 0.9664, 0.7365], ["Si", 0.0079, 0.686, 0.5767], ["Ca", 0.0668, 0.4184, 0.8856], ["O", 0.6641, 0.3324, 0.6147], ["Ca", 0.8457, 0.849, 0.7108], ["Ca", 0.3485, 0.2528, 0.8967], ["Ca", 0.7176, 0.2036, 0.8073], ["Ca", 0.3504, 0.5007, 0.9417], ["O", 0.15, 0.3411, 0.5675], ["O", 0.5058, 0.5005, 0.5688], ["O", 0.3196, 0.47, 0.6183], ["O", 0.5086, 0.3939, 0.6663], ["O", 0.122, 0.2084, 0.6735], ["O", 0.2978, 0.1825, 0.7096], ["Ca", 0.8851, 0.2101, 0.7127], ["Ca", 0.6781, 0.6178, 0.662], ["O", 0.8696, 0.736, 0.8782], ["Ca", 0.2413, 0.4193, 0.7453], ["O", 0.4961, 0.8465, 0.6199], ["O", 0.6703, 0.8258, 0.5694], ["O", 0.1616, 0.3338, 0.9648], ["O", 0.5162, 0.1994, 0.9134], ["Ca", 0.5071, 0.1758, 0.588], ["O", 0.7367, 0.1429, 0.6687], ["O", 0.6805, 0.645, 0.7629], ["O", 0.4545, 0.4249, 0.741], ["O", 0.178, 0.5072, 0.9203], ["O", 0.6952, 0.3276, 0.9646], ["O", 0.5744, 0.2396, 0.7777], ["O", 0.6811, 0.6706, 0.62], ["O", 0.0787, 0.1984, 0.7227], ["Ca", 0.6699, 0.9947, 0.5905], ["O", 0.008, 0.549, 0.9649], ["O", 0.7341, 0.302, 0.8444], ["O", 0.8341, 0.1763, 0.5691], ["O", 0.4724, 0.4652, 0.909], ["O", 0.5115, 0.0064, 0.5664], ["O", 0.8194, 0.0783, 0.7944], ["O", 0.1895, 0.758, 0.6713], ["Ca", 0.1688, 0.5034, 0.5947], ["Ca", 0.682, 0.164, 0.9387], ["Ca", 0.5174, 0.3171, 0.7036], ["Ca", 0.9478, 0.7236, 0.9504], ["Ca", 0.4974, 0.6598, 0.5979], ["Ca", 0.5512, 0.0643, 0.7532], ["O", 0.9907, 0.584, 0.7516], ["Ca", 0.677, 0.5096, 0.592], ["Ca", 0.3178, 0.3304, 0.5863], ["O", 0.1496, 0.8169, 0.5649], ["Si", 0.5984, 0.074, 0.6872], ["Ca", 0.3105, 0.3138, 0.6458], ["Si", 0.9242, 0.654, 0.8961], ["O", 0.3235, 0.9738, 0.7437], ["O", 0.3285, 0.1599, 0.5666], ["Ca", 0.7375, 0.4638, 0.7713], ["Ca", 0.59, 0.4077, 0.9394], ["O", 0.1606, 0.5166, 0.7774], ["Ca", 0.9656, 0.1253, 0.7618], ["Ca", 0.2648, 0.9563, 0.7031], ["O", 0.0071, 0.5423, 0.5685], ["O", 0.8473, 0.0245, 0.6217], ["Ca", 0.9051, 0.5201, 0.7088], ["O", 0.0612, 0.7479, 0.914]]}, "structure_after_r2scan": {"lattice_angstrom": [[9.567, 5.524, 0.0], [-9.567, 5.524, 0.0], [0.0, 0.0, 52.734]], "sites_fractional": [["Ga", 0.9999, 0.504, 0.5308], ["Ga", 0.1666, 0.835, 0.5288], ["Ga", 0.9982, 0.0011, 0.5336], ["Ga", 0.1621, 0.3346, 0.5329], ["Ga", 0.3341, 0.6649, 0.5339], ["Ga", 0.3309, 0.1667, 0.5319], ["Ga", 0.4988, 0.4985, 0.5335], ["Ga", 0.6651, 0.8324, 0.5341], ["Ga", 0.5018, 0.001, 0.5314], ["Ga", 0.6658, 0.3345, 0.5308], ["Ga", 0.8325, 0.668, 0.5295], ["Ga", 0.8296, 0.1669, 0.5336], ["N", 0.1687, 0.667, 0.5197], ["N", 0.3338, 0.0011, 0.5195], ["N", 0.1633, 0.1678, 0.5204], ["N", 0.3321, 0.499, 0.5207], ["N", 0.4993, 0.8313, 0.5205], ["N", 0.4975, 0.3334, 0.5196], ["N", 0.6647, 0.6664, 0.5205], ["N", 0.8312, 0.0005, 0.521], ["N", 0.667, 0.1675, 0.5194], ["N", 0.8348, 0.5028, 0.5189], ["N", 0.9992, 0.8365, 0.5192], ["N", 0.996, 0.3352, 0.5206], ["Ga", 0.1678, 0.6662, 0.4826], ["Ga", 0.3345, 0.0012, 0.4825], ["Ga", 0.1659, 0.1668, 0.4834], ["Ga", 0.3333, 0.4998, 0.4836], ["Ga", 0.5, 0.8326, 0.4835], ["Ga", 0.4994, 0.3337, 0.483], ["Ga", 0.6653, 0.6667, 0.4832], ["Ga", 0.8328, 1.0, 0.4838], ["Ga", 0.6673, 0.1666, 0.4828], ["Ga", 0.8335, 0.5, 0.4822], ["Ga", 0.9997, 0.8347, 0.4824], ["Ga", 0.9992, 0.3329, 0.4832], ["N", 0.0, 0.5, 0.4707], ["N", 0.1667, 0.8333, 0.4707], ["N", 0.0, 0.0, 0.4707], ["N", 0.1667, 0.3333, 0.4707], ["N", 0.3333, 0.6667, 0.4707], ["N", 0.3333, 0.1667, 0.4707], ["N", 0.5, 0.5, 0.4707], ["N", 0.6667, 0.8333, 0.4707], ["N", 0.5, 0.0, 0.4707], ["N", 0.6667, 0.3333, 0.4707], ["N", 0.8333, 0.6667, 0.4707], ["N", 0.8333, 0.1667, 0.4707], ["Ga", 0.0, 0.5, 0.4336], ["Ga", 0.1667, 0.8333, 0.4336], ["Ga", 0.0, 0.0, 0.4336], ["Ga", 0.1667, 0.3333, 0.4336], ["Ga", 0.3333, 0.6667, 0.4336], ["Ga", 0.3333, 0.1667, 0.4336], ["Ga", 0.5, 0.5, 0.4336], ["Ga", 0.6667, 0.8333, 0.4336], ["Ga", 0.5, 0.0, 0.4336], ["Ga", 0.6667, 0.3333, 0.4336], ["Ga", 0.8333, 0.6667, 0.4336], ["Ga", 0.8333, 0.1667, 0.4336], ["N", 0.1667, 0.6667, 0.4214], ["N", 0.3333, 1.0, 0.4214], ["N", 0.1667, 0.1667, 0.4214], ["N", 0.3333, 0.5, 0.4214], ["N", 0.5, 0.8333, 0.4214], ["N", 0.5, 0.3333, 0.4214], ["N", 0.6667, 0.6667, 0.4214], ["N", 0.8333, 1.0, 0.4214], ["N", 0.6667, 0.1667, 0.4214], ["N", 0.8333, 0.5, 0.4214], ["N", 0.0, 0.8333, 0.4214], ["N", 1.0, 0.3333, 0.4214], ["Ga", 0.1667, 0.6667, 0.3843], ["Ga", 0.3333, 1.0, 0.3843], ["Ga", 0.1667, 0.1667, 0.3843], ["Ga", 0.3333, 0.5, 0.3843], ["Ga", 0.5, 0.8333, 0.3843], ["Ga", 0.5, 0.3333, 0.3843], ["Ga", 0.6667, 0.6667, 0.3843], ["Ga", 0.8333, 1.0, 0.3843], ["Ga", 0.6667, 0.1667, 0.3843], ["Ga", 0.8333, 0.5, 0.3843], ["Ga", 0.0, 0.8333, 0.3843], ["Ga", 1.0, 0.3333, 0.3843], ["N", 0.0, 0.5, 0.3722], ["N", 0.1667, 0.8333, 0.3722], ["N", 0.0, 0.0, 0.3722], ["N", 0.1667, 0.3333, 0.3722], ["N", 0.3333, 0.6667, 0.3722], ["N", 0.3333, 0.1667, 0.3722], ["N", 0.5, 0.5, 0.3722], ["N", 0.6667, 0.8333, 0.3722], ["N", 0.5, 0.0, 0.3722], ["N", 0.6667, 0.3333, 0.3722], ["N", 0.8333, 0.6667, 0.3722], ["N", 0.8333, 0.1667, 0.3722], ["Ga", 0.0, 0.5, 0.3351], ["Ga", 0.1667, 0.8333, 0.3351], ["Ga", 0.0, 0.0, 0.3351], ["Ga", 0.1667, 0.3333, 0.3351], ["Ga", 0.3333, 0.6667, 0.3351], ["Ga", 0.3333, 0.1667, 0.3351], ["Ga", 0.5, 0.5, 0.3351], ["Ga", 0.6667, 0.8333, 0.3351], ["Ga", 0.5, 0.0, 0.3351], ["Ga", 0.6667, 0.3333, 0.3351], ["Ga", 0.8333, 0.6667, 0.3351], ["Ga", 0.8333, 0.1667, 0.3351], ["N", 0.1667, 0.6667, 0.3229], ["N", 0.3333, 1.0, 0.3229], ["N", 0.1667, 0.1667, 0.3229], ["N", 0.3333, 0.5, 0.3229], ["N", 0.5, 0.8333, 0.3229], ["N", 0.5, 0.3333, 0.3229], ["N", 0.6667, 0.6667, 0.3229], ["N", 0.8333, 1.0, 0.3229], ["N", 0.6667, 0.1667, 0.3229], ["N", 0.8333, 0.5, 0.3229], ["N", 0.0, 0.8333, 0.3229], ["N", 1.0, 0.3333, 0.3229], ["H", 0.3333, 1.0, 0.3036], ["H", 0.1667, 0.1667, 0.3036], ["H", 0.3333, 0.5, 0.3036], ["H", 0.5, 0.8333, 0.3036], ["H", 0.6667, 0.6667, 0.3036], ["H", 0.6667, 0.1667, 0.3036], ["H", 0.8333, 0.5, 0.3036], ["H", 0.0, 0.8333, 0.3036], ["H", 1.0, 0.3333, 0.3036], ["Ga", 0.0039, 0.509, 0.9981], ["Ga", 0.175, 0.8368, 0.9982], ["Ga", 0.9863, 0.9822, 0.9997], ["Ga", 0.1663, 0.3335, 0.9989], ["Ga", 0.3363, 0.665, 0.9977], ["Ga", 0.3354, 0.1712, 0.9978], ["Ga", 0.5045, 0.5027, 0.998], ["Ga", 0.6651, 0.8325, 0.011], ["Ga", 0.5055, 0.001, 0.9977], ["Ga", 0.6684, 0.3294, 0.9983], ["Ga", 0.8333, 0.6646, 0.0085], ["Ga", 0.8347, 0.1666, 0.998], ["N", 0.1727, 0.6704, 0.0116], ["N", 0.3395, 0.0048, 0.0108], ["N", 0.1588, 0.1579, 0.0104], ["N", 0.3362, 0.4984, 0.0115], ["N", 0.4981, 0.8329, 0.0127], ["N", 0.5031, 0.3355, 0.0112], ["N", 0.6671, 0.6658, 0.0144], ["N", 0.8335, 0.0009, 0.0134], ["N", 0.6695, 0.1647, 0.0118], ["N", 0.8328, 0.4973, 0.0125], ["N", 0.0045, 0.8293, 0.0132], ["N", 0.9993, 0.3369, 0.0108], ["Ga", 0.1673, 0.6672, 0.0483], ["Ga", 0.3346, 0.0015, 0.048], ["Ga", 0.1668, 0.1665, 0.048], ["Ga", 0.3334, 0.4998, 0.0483], ["Ga", 0.4947, 0.8335, 0.0499], ["Ga", 0.5002, 0.333, 0.0481], ["Ga", 0.6645, 0.6632, 0.0516], ["Ga", 0.8372, 0.0047, 0.0504], ["Ga", 0.6668, 0.1659, 0.0484], ["Ga", 0.8333, 0.4959, 0.0497], ["Ga", 0.0039, 0.8355, 0.0501], ["Ga", 0.0002, 0.3342, 0.0481], ["N", 0.0, 0.5, 0.0614], ["N", 0.1667, 0.8333, 0.0614], ["N", 0.0, 0.0, 0.0614], ["N", 0.1667, 0.3333, 0.0614], ["N", 0.3333, 0.6667, 0.0614], ["N", 0.3333, 0.1667, 0.0614], ["N", 0.5, 0.5, 0.0614], ["N", 0.6667, 0.8333, 0.0614], ["N", 0.5, 0.0, 0.0614], ["N", 0.6667, 0.3333, 0.0614], ["N", 0.8333, 0.6667, 0.0614], ["N", 0.8333, 0.1667, 0.0614], ["Ga", 0.0, 0.5, 0.0985], ["Ga", 0.1667, 0.8333, 0.0985], ["Ga", 0.0, 0.0, 0.0985], ["Ga", 0.1667, 0.3333, 0.0985], ["Ga", 0.3333, 0.6667, 0.0985], ["Ga", 0.3333, 0.1667, 0.0985], ["Ga", 0.5, 0.5, 0.0985], ["Ga", 0.6667, 0.8333, 0.0985], ["Ga", 0.5, 0.0, 0.0985], ["Ga", 0.6667, 0.3333, 0.0985], ["Ga", 0.8333, 0.6667, 0.0985], ["Ga", 0.8333, 0.1667, 0.0985], ["N", 0.1667, 0.6667, 0.1106], ["N", 0.3333, 1.0, 0.1106], ["N", 0.1667, 0.1667, 0.1106], ["N", 0.3333, 0.5, 0.1106], ["N", 0.5, 0.8333, 0.1106], ["N", 0.5, 0.3333, 0.1106], ["N", 0.6667, 0.6667, 0.1106], ["N", 0.8333, 1.0, 0.1106], ["N", 0.6667, 0.1667, 0.1106], ["N", 0.8333, 0.5, 0.1106], ["N", 0.0, 0.8333, 0.1106], ["N", 1.0, 0.3333, 0.1106], ["Ga", 0.1667, 0.6667, 0.1477], ["Ga", 0.3333, 1.0, 0.1477], ["Ga", 0.1667, 0.1667, 0.1477], ["Ga", 0.3333, 0.5, 0.1477], ["Ga", 0.5, 0.8333, 0.1477], ["Ga", 0.5, 0.3333, 0.1477], ["Ga", 0.6667, 0.6667, 0.1477], ["Ga", 0.8333, 1.0, 0.1477], ["Ga", 0.6667, 0.1667, 0.1477], ["Ga", 0.8333, 0.5, 0.1477], ["Ga", 0.0, 0.8333, 0.1477], ["Ga", 1.0, 0.3333, 0.1477], ["N", 0.0, 0.5, 0.1599], ["N", 0.1667, 0.8333, 0.1599], ["N", 0.0, 0.0, 0.1599], ["N", 0.1667, 0.3333, 0.1599], ["N", 0.3333, 0.6667, 0.1599], ["N", 0.3333, 0.1667, 0.1599], ["N", 0.5, 0.5, 0.1599], ["N", 0.6667, 0.8333, 0.1599], ["N", 0.5, 0.0, 0.1599], ["N", 0.6667, 0.3333, 0.1599], ["N", 0.8333, 0.6667, 0.1599], ["N", 0.8333, 0.1667, 0.1599], ["Ga", 0.0, 0.5, 0.197], ["Ga", 0.1667, 0.8333, 0.197], ["Ga", 0.0, 0.0, 0.197], ["Ga", 0.1667, 0.3333, 0.197], ["Ga", 0.3333, 0.6667, 0.197], ["Ga", 0.3333, 0.1667, 0.197], ["Ga", 0.5, 0.5, 0.197], ["Ga", 0.6667, 0.8333, 0.197], ["Ga", 0.5, 0.0, 0.197], ["Ga", 0.6667, 0.3333, 0.197], ["Ga", 0.8333, 0.6667, 0.197], ["Ga", 0.8333, 0.1667, 0.197], ["N", 0.1667, 0.6667, 0.2091], ["N", 0.3333, 1.0, 0.2091], ["N", 0.1667, 0.1667, 0.2091], ["N", 0.3333, 0.5, 0.2091], ["N", 0.5, 0.8333, 0.2091], ["N", 0.5, 0.3333, 0.2091], ["N", 0.6667, 0.6667, 0.2091], ["N", 0.8333, 1.0, 0.2091], ["N", 0.6667, 0.1667, 0.2091], ["N", 0.8333, 0.5, 0.2091], ["N", 0.0, 0.8333, 0.2091], ["N", 1.0, 0.3333, 0.2091], ["H", 0.3333, 1.0, 0.2285], ["H", 0.1667, 0.1667, 0.2285], ["H", 0.3333, 0.5, 0.2285], ["H", 0.5, 0.8333, 0.2285], ["H", 0.6667, 0.6667, 0.2285], ["H", 0.6667, 0.1667, 0.2285], ["H", 0.8333, 0.5, 0.2285], ["H", 0.0, 0.8333, 0.2285], ["H", 1.0, 0.3333, 0.2285], ["O", 0.1228, 0.1502, 0.9094], ["Ca", 0.9162, 0.4723, 0.8361], ["Ca", 0.9709, 0.983, 0.6514], ["Ca", 0.6222, 0.308, 0.6537], ["Ca", 0.633, 0.8366, 0.7732], ["O", 0.7865, 0.5221, 0.6698], ["Si", 0.5678, 0.5433, 0.7353], ["O", 0.6604, 0.4672, 0.7275], ["O", 0.2518, 0.6112, 0.7218], ["Si", 0.0994, 0.1294, 0.7011], ["O", 0.9611, 0.3944, 0.6881], ["O", 0.7667, 0.8426, 0.6705], ["O", 0.858, 0.6733, 0.5657], ["Ca", 0.338, 0.8418, 0.5877], ["Ca", 0.9661, 0.595, 0.644], ["O", 0.917, 0.3176, 0.7498], ["Ca", 0.8352, 0.347, 0.5902], ["O", 0.7232, 0.8755, 0.9159], ["Ca", 0.6638, 0.6678, 0.8988], ["Ca", 0.1676, 0.9942, 0.593], ["O", 0.15, 0.2426, 0.7768], ["Ca", 0.1612, 0.3902, 0.8069], ["O", 0.9947, 0.993, 0.5685], ["Ca", 0.1775, 0.5692, 0.6839], ["O", 0.3267, 0.6597, 0.5687], ["O", 0.4883, 0.8949, 0.6843], ["O", 0.8582, 0.2401, 0.9065], ["Ca", 0.1969, 0.6858, 0.9397], ["O", 0.7862, 0.5652, 0.917], ["O", 0.0277, 0.9606, 0.6955], ["Ca", 0.2178, 0.7313, 0.754], ["Ca", 0.7156, 0.3108, 0.8856], ["Ca", 0.9214, 0.2573, 0.6532], ["O", 0.5203, 0.9925, 0.9632], ["O", 0.5537, 0.55, 0.9652], ["Ca", 0.9925, 0.1581, 0.5922], ["O", 0.6768, 0.3482, 0.5646], ["O", 0.3444, 0.0067, 0.6135], ["O", 0.0768, 0.4121, 0.842], ["Ca", 0.111, 0.1216, 0.9504], ["Ca", 0.8286, 0.8268, 0.5931], ["O", 0.1713, 0.8545, 0.9637], ["Ca", 0.8985, 0.0573, 0.8982], ["O", 0.3591, 0.6779, 0.964], ["O", 0.9266, 0.5239, 0.8791], ["O", 0.9233, 0.9129, 0.9671], ["Ca", 0.7012, 0.8903, 0.955], ["Ca", 0.347, 0.8992, 0.6472], ["Ca", 0.3617, 0.0292, 0.9438], ["O", 0.437, 0.0966, 0.6762], ["O", 0.5834, 0.6458, 0.7119], ["O", 0.0067, 0.7178, 0.6061], ["O", 0.1355, 0.1297, 0.6199], ["Ca", 0.4823, 0.7754, 0.7202], ["O", 0.3352, 0.187, 0.963], ["O", 0.8377, 0.136, 0.9638], ["Si", 0.962, 0.4549, 0.7676], ["Ca", 0.3082, 0.1815, 0.7589], ["Ca", 0.9954, 0.3567, 0.9441], ["O", 0.4424, 0.8174, 0.7599], ["O", 0.9888, 0.4188, 0.624], ["Ca", 0.6457, 0.9117, 0.6498], ["O", 0.8577, 0.4167, 0.7924], ["O", 0.604, 0.1381, 0.7147], ["O", 0.7368, 0.9573, 0.7357], ["Si", 0.0027, 0.6842, 0.5762], ["Ca", 0.0614, 0.4203, 0.8845], ["O", 0.6639, 0.3312, 0.6147], ["Ca", 0.8047, 0.8413, 0.7109], ["Ca", 0.3438, 0.2467, 0.8971], ["Ca", 0.6692, 0.1973, 0.8072], ["Ca", 0.3475, 0.499, 0.9412], ["O", 0.1443, 0.3371, 0.5677], ["O", 0.4998, 0.4963, 0.5685], ["O", 0.3116, 0.4639, 0.6177], ["O", 0.4762, 0.3837, 0.6655], ["O", 0.0814, 0.1949, 0.6739], ["O", 0.2552, 0.1693, 0.7095], ["Ca", 0.8389, 0.1923, 0.713], ["Ca", 0.6468, 0.6091, 0.6611], ["O", 0.8626, 0.73, 0.8778], ["Ca", 0.1904, 0.4014, 0.7423], ["O", 0.478, 0.8353, 0.6195], ["O", 0.6649, 0.8234, 0.5691], ["O", 0.1617, 0.3318, 0.9645], ["O", 0.512, 0.1956, 0.9137], ["Ca", 0.5031, 0.1737, 0.5876], ["O", 0.6948, 0.134, 0.6687], ["O", 0.6346, 0.6273, 0.7618], ["O", 0.4089, 0.4125, 0.7388], ["O", 0.1742, 0.5039, 0.9194], ["O", 0.6903, 0.3254, 0.9646], ["O", 0.5286, 0.2294, 0.7766], ["O", 0.6769, 0.665, 0.6188], ["O", 0.0292, 0.1736, 0.7234], ["Ca", 0.6609, 0.9902, 0.5906], ["O", 0.005, 0.5448, 0.9644], ["O", 0.713, 0.2939, 0.8449], ["O", 0.8269, 0.1703, 0.5688], ["O", 0.4674, 0.4604, 0.9087], ["O", 0.5057, 0.0038, 0.566], ["O", 0.7217, 0.0503, 0.7886], ["O", 0.1525, 0.745, 0.6694], ["Ca", 0.164, 0.5021, 0.5949], ["Ca", 0.6818, 0.1641, 0.9392], ["Ca", 0.4755, 0.3009, 0.703], ["Ca", 0.9442, 0.7197, 0.9495], ["Ca", 0.4908, 0.6556, 0.5977], ["Ca", 0.5205, 0.0471, 0.7546], ["O", 0.9504, 0.573, 0.7509], ["Ca", 0.6725, 0.5055, 0.5912], ["Ca", 0.3134, 0.3274, 0.5865], ["O", 0.1441, 0.8159, 0.5646], ["Si", 0.5559, 0.0637, 0.6872], ["Ca", 0.2751, 0.3041, 0.6467], ["Si", 0.9164, 0.6461, 0.8953], ["O", 0.2871, 0.9632, 0.7427], ["O", 0.3232, 0.1574, 0.5666], ["Ca", 0.6956, 0.4526, 0.7699], ["Ca", 0.5842, 0.4042, 0.9395], ["O", 0.1242, 0.5136, 0.7767], ["Ca", 0.9139, 0.1207, 0.7647], ["Ca", 0.2262, 0.9444, 0.7022], ["O", 0.0025, 0.5406, 0.5682], ["O", 0.8292, 0.0351, 0.6232], ["Ca", 0.8645, 0.5072, 0.7081], ["O", 0.055, 0.7375, 0.9129]]}, "definitions": "The barrier for holes is the channel's valence edge less the insulator's, and that for electrons is the insulator's conduction edge less the channel's. By our own rule, the glass's valence edge passes over one filled level for every 20 anions, which in oxides usually puts it 0.2 to 0.7 eV under the highest, and with nitrogen can put it further. Its conduction edge passes over up to as many empty levels that are spread over fewer than ten atoms.", "run_times": ["r²SCAN and HSE06 on the channel's crystal (4 atoms): 11 s on 16 vCPUs (Intel Xeon).", "melt, quench and vibrations of the glass with PET-MAD, 6 runs (111 atoms): 1,901 to 1,991 s each on 4 vCPUs (AMD EPYC).", "r²SCAN relaxation of the glass in the DFT code, 6 runs (111 atoms): 88 to 778 s each on 16 vCPUs (AMD EPYC, Intel Xeon).", "levels of the glass in the DFT code, once with HSE06 and twice with dielectric-dependent PBE0, 6 runs (111 atoms): 280 to 540 s each on 16 vCPUs (AMD EPYC, Intel Xeon).", "melt and quench of the insulator on the channel with PET-MAD, 10 runs (295 atoms): 713 to 2,824 s each on 16 vCPUs (AMD EPYC, Intel Xeon).", "r²SCAN relaxation of the stack in the DFT code, 10 runs (385 atoms): 631 to 1,367 s each on 16 vCPUs (AMD EPYC, Intel Xeon)."]}